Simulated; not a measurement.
{"formula": "MoO2(NO3)2", "space_group": "P2_1/c", "property": "infrared spectrum", "method": {"name": "r²SCAN+rVV10, from the harmonic vibrations at Γ and the Born charges, with the response to a field in r²SCAN", "program": "dft", "known_error": "In our tests of r²SCAN on 200 measured infrared and Raman lines of 41 crystals, half of the frequencies were within 1.6% and nine in ten within 7%, soft ones worst, but no intensity was compared with a measurement."}, "notes": ["By symmetry, the optical modes are 33Ag + 33Bg, seen in Raman spectra alone; and 32Au + 31Bu, seen in infrared spectra alone.", "Only a few kinds of bond are examined in naming a mode's motion, so it may also stretch others.", "The lines are at their harmonic, transverse frequencies. Stability away from Γ wasn't calculated. Intensities are areas, averaged over directions and for a mole of the formula as it's written. A relative one has the largest as 100, and is null where symmetry forbids the line. Brackets give the direction of the field that is absorbed. Only the main shares of the kinetic energy are given.", "The remaining notes are on the crystal's structure and ground state.", "In a wide-gap oxide of Ti, V, Nb, Ta, Mo or W, the gap in r²SCAN+rVV10 is typically 0 to 15% below the measured edge of absorption, by our tests."], "caution": "Some of these results are doubtful; see the notes after them.", "values": {"infrared_active_lines": 63, "strongest_line_cm-1": 1641, "its_intensity_km_per_mol": 1867, "total_intensity_km_per_mol": 6130, "highest_polar_longitudinal_frequency_cm-1": 1712, "lines": [{"frequency_cm-1": 21, "symmetry": "Ag", "relative_intensity": null, "raman_active": true, "kinetic_energy": "O 51%, Mo 39%"}, {"frequency_cm-1": 24, "symmetry": "Bg", "relative_intensity": null, "raman_active": true, "kinetic_energy": "O 53%, Mo 37%"}, {"frequency_cm-1": 32, "symmetry": "Ag", "relative_intensity": null, "raman_active": true, "kinetic_energy": "O 79%, N 19%", "motion": "shifts NO₃ groups"}, {"frequency_cm-1": 48, "symmetry": "Bu (⊥ b)", "relative_intensity": 0, "raman_active": false, "kinetic_energy": "O 80%, N 18%", "motion": "shifts NO₃ groups"}, {"frequency_cm-1": 51, "symmetry": "Au (∥ b)", "relative_intensity": 0, "raman_active": false, "kinetic_energy": "O 66%, Mo 19%, N 15%", "motion": "shifts NO₃ groups"}, {"frequency_cm-1": 54, "symmetry": "Bg", "relative_intensity": null, "raman_active": true, "kinetic_energy": "O 54%, Mo 33%", "motion": "shifts NO₃ groups"}, {"frequency_cm-1": 59, "symmetry": "Au (∥ b)", "relative_intensity": 0, "raman_active": false, "kinetic_energy": "O 79%, N 17%", "motion": "shifts NO₃ groups"}, {"frequency_cm-1": 67, "symmetry": "Bg", "relative_intensity": null, "raman_active": true, "kinetic_energy": "O 78%, N 18%", "motion": "shifts NO₃ groups"}, {"frequency_cm-1": 70, "symmetry": "Ag", "relative_intensity": null, "raman_active": true, "kinetic_energy": "O 56%, Mo 32%"}, {"frequency_cm-1": 80, "symmetry": "Bu (⊥ b)", "relative_intensity": 0, "raman_active": false, "kinetic_energy": "O 82%, N 18%", "motion": "shifts NO₃ groups"}, {"frequency_cm-1": 82, "symmetry": "Au (∥ b)", "relative_intensity": 0, "raman_active": false, "kinetic_energy": "O 77%"}, {"frequency_cm-1": 91, "symmetry": "Bg", "relative_intensity": null, "raman_active": true, "kinetic_energy": "O 70%, Mo 21%"}, {"frequency_cm-1": 95, "symmetry": "Bg", "relative_intensity": null, "raman_active": true, "kinetic_energy": "O 76%, N 18%", "motion": "shifts NO₃ groups"}, {"frequency_cm-1": 97, "symmetry": "Bu (⊥ b)", "relative_intensity": 0, "raman_active": false, "kinetic_energy": "O 76%, Mo 16%"}, {"frequency_cm-1": 100, "symmetry": "Au (∥ b)", "relative_intensity": 0, "raman_active": false, "kinetic_energy": "O 74%"}, {"frequency_cm-1": 103, "symmetry": "Ag", "relative_intensity": null, "raman_active": true, "kinetic_energy": "O 76%"}, {"frequency_cm-1": 105, "symmetry": "Bu (⊥ b)", "relative_intensity": 0, "raman_active": false, "kinetic_energy": "O 71%, N 17%", "motion": "shifts NO₃ groups"}, {"frequency_cm-1": 109, "symmetry": "Ag", "relative_intensity": null, "raman_active": true, "kinetic_energy": "O 74%"}, {"frequency_cm-1": 110, "symmetry": "Au (∥ b)", "relative_intensity": 0, "raman_active": false, "kinetic_energy": "O 73%, Mo 15%"}, {"frequency_cm-1": 119, "symmetry": "Bg", "relative_intensity": null, "raman_active": true, "kinetic_energy": "O 79%"}, {"frequency_cm-1": 124, "symmetry": "Ag", "relative_intensity": null, "raman_active": true, "kinetic_energy": "O 81%, N 17%", "motion": "shifts NO₃ groups"}, {"frequency_cm-1": 130, "symmetry": "Bu (⊥ b)", "relative_intensity": 0, "raman_active": false, "kinetic_energy": "O 88%"}, {"frequency_cm-1": 141, "symmetry": "Bg", "relative_intensity": null, "raman_active": true, "kinetic_energy": "O 80%"}, {"frequency_cm-1": 142, "symmetry": "Au (∥ b)", "relative_intensity": 0, "raman_active": false, "kinetic_energy": "O 89%"}, {"frequency_cm-1": 149, "symmetry": "Ag", "relative_intensity": null, "raman_active": true, "kinetic_energy": "O 85%"}, {"frequency_cm-1": 159, "symmetry": "Bu (⊥ b)", "relative_intensity": 0, "raman_active": false, "kinetic_energy": "O 97%"}, {"frequency_cm-1": 162, "symmetry": "Au (∥ b)", "relative_intensity": 0, "raman_active": false, "kinetic_energy": "O 81%, Mo 17%", "motion": "turns NO₃ groups"}, {"frequency_cm-1": 167, "symmetry": "Ag", "relative_intensity": null, "raman_active": true, "kinetic_energy": "O 85%", "motion": "turns NO₃ groups"}, {"frequency_cm-1": 167, "symmetry": "Bu (⊥ b)", "relative_intensity": 0, "raman_active": false, "kinetic_energy": "O 94%", "motion": "turns NO₃ groups"}, {"frequency_cm-1": 172, "symmetry": "Bg", "relative_intensity": null, "raman_active": true, "kinetic_energy": "O 100%", "motion": "turns NO₃ groups"}, {"frequency_cm-1": 172, "symmetry": "Au (∥ b)", "relative_intensity": 0, "raman_active": false, "kinetic_energy": "O 83%, Mo 16%", "motion": "turns NO₃ groups"}, {"frequency_cm-1": 174, "symmetry": "Bu (⊥ b)", "relative_intensity": 0, "raman_active": false, "kinetic_energy": "O 96%", "motion": "turns NO₃ groups"}, {"frequency_cm-1": 176, "symmetry": "Au (∥ b)", "relative_intensity": 0, "raman_active": false, "kinetic_energy": "O 95%"}, {"frequency_cm-1": 177, "symmetry": "Bg", "relative_intensity": null, "raman_active": true, "kinetic_energy": "O 92%", "motion": "turns NO₃ groups"}, {"frequency_cm-1": 179, "symmetry": "Ag", "relative_intensity": null, "raman_active": true, "kinetic_energy": "O 84%", "motion": "turns NO₃ groups"}, {"frequency_cm-1": 185, "symmetry": "Bg", "relative_intensity": null, "raman_active": true, "kinetic_energy": "O 99%", "motion": "turns NO₃ groups"}, {"frequency_cm-1": 194, "symmetry": "Ag", "relative_intensity": null, "raman_active": true, "kinetic_energy": "O 97%", "motion": "turns NO₃ groups"}, {"frequency_cm-1": 210, "symmetry": "Ag", "relative_intensity": null, "raman_active": true, "kinetic_energy": "O 66%, Mo 34%"}, {"frequency_cm-1": 212, "symmetry": "Au (∥ b)", "relative_intensity": 2, "raman_active": false, "kinetic_energy": "O 71%, Mo 29%"}, {"frequency_cm-1": 241, "symmetry": "Au (∥ b)", "relative_intensity": 0, "raman_active": false, "kinetic_energy": "O 94%"}, {"frequency_cm-1": 246, "symmetry": "Bu (⊥ b)", "relative_intensity": 1, "raman_active": false, "kinetic_energy": "O 80%"}, {"frequency_cm-1": 249, "symmetry": "Bg", "relative_intensity": null, "raman_active": true, "kinetic_energy": "O 79%"}, {"frequency_cm-1": 253, "symmetry": "Ag", "relative_intensity": null, "raman_active": true, "kinetic_energy": "O 89%"}, {"frequency_cm-1": 255, "symmetry": "Bu (⊥ b)", "relative_intensity": 1, "raman_active": false, "kinetic_energy": "O 79%, Mo 16%"}, {"frequency_cm-1": 257, "symmetry": "Au (∥ b)", "relative_intensity": 2, "raman_active": false, "kinetic_energy": "O 87%"}, {"frequency_cm-1": 258, "symmetry": "Bu (⊥ b)", "relative_intensity": 2, "raman_active": false, "kinetic_energy": "O 81%, Mo 15%"}, {"frequency_cm-1": 260, "symmetry": "Bg", "relative_intensity": null, "raman_active": true, "kinetic_energy": "O 75%, Mo 23%"}, {"frequency_cm-1": 263, "symmetry": "Ag", "relative_intensity": null, "raman_active": true, "kinetic_energy": "O 96%"}, {"frequency_cm-1": 265, "symmetry": "Bg", "relative_intensity": null, "raman_active": true, "kinetic_energy": "O 90%", "motion": "turns NO₃ groups"}, {"frequency_cm-1": 266, "symmetry": "Bu (⊥ b)", "relative_intensity": 0, "raman_active": false, "kinetic_energy": "O 93%", "motion": "turns NO₃ groups"}, {"frequency_cm-1": 268, "symmetry": "Au (∥ b)", "relative_intensity": 0, "raman_active": false, "kinetic_energy": "O 93%", "motion": "turns NO₃ groups"}, {"frequency_cm-1": 268, "symmetry": "Ag", "relative_intensity": null, "raman_active": true, "kinetic_energy": "O 92%", "motion": "turns NO₃ groups"}, {"frequency_cm-1": 280, "symmetry": "Bg", "relative_intensity": null, "raman_active": true, "kinetic_energy": "O 95%"}, {"frequency_cm-1": 307, "symmetry": "Au (∥ b)", "relative_intensity": 1, "raman_active": false, "kinetic_energy": "O 81%, N 17%", "motion": "shifts NO₃ groups"}, {"frequency_cm-1": 309, "symmetry": "Ag", "relative_intensity": null, "raman_active": true, "kinetic_energy": "O 81%, N 17%", "motion": "shifts NO₃ groups"}, {"frequency_cm-1": 317, "symmetry": "Au (∥ b)", "relative_intensity": 0, "raman_active": false, "kinetic_energy": "O 95%"}, {"frequency_cm-1": 318, "symmetry": "Bg", "relative_intensity": null, "raman_active": true, "kinetic_energy": "O 78%"}, {"frequency_cm-1": 319, "symmetry": "Bu (⊥ b)", "relative_intensity": 0, "raman_active": false, "kinetic_energy": "O 79%"}, {"frequency_cm-1": 319, "symmetry": "Ag", "relative_intensity": null, "raman_active": true, "kinetic_energy": "O 93%"}, {"frequency_cm-1": 339, "symmetry": "Au (∥ b)", "relative_intensity": 0, "raman_active": false, "kinetic_energy": "O 82%", "motion": "turns NO₃ groups"}, {"frequency_cm-1": 340, "symmetry": "Ag", "relative_intensity": null, "raman_active": true, "kinetic_energy": "O 83%", "motion": "turns NO₃ groups"}, {"frequency_cm-1": 342, "symmetry": "Bg", "relative_intensity": null, "raman_active": true, "kinetic_energy": "O 77%, Mo 17%"}, {"frequency_cm-1": 342, "symmetry": "Bu (⊥ b)", "relative_intensity": 0, "raman_active": false, "kinetic_energy": "O 92%"}, {"frequency_cm-1": 344, "symmetry": "Bu (⊥ b)", "relative_intensity": 1, "raman_active": false, "kinetic_energy": "O 73%, Mo 20%"}, {"frequency_cm-1": 345, "symmetry": "Bg", "relative_intensity": null, "raman_active": true, "kinetic_energy": "O 90%"}, {"frequency_cm-1": 365, "symmetry": "Ag", "relative_intensity": null, "raman_active": true, "kinetic_energy": "O 65%, Mo 32%"}, {"frequency_cm-1": 366, "symmetry": "Au (∥ b)", "relative_intensity": 2, "raman_active": false, "kinetic_energy": "O 71%, Mo 27%"}, {"frequency_cm-1": 371, "symmetry": "Bu (⊥ b)", "relative_intensity": 13, "raman_active": false, "kinetic_energy": "Mo 53%, O 41%"}, {"frequency_cm-1": 374, "symmetry": "Ag", "relative_intensity": null, "raman_active": true, "kinetic_energy": "Mo 47%, O 46%"}, {"frequency_cm-1": 380, "symmetry": "Au (∥ b)", "relative_intensity": 0, "raman_active": false, "kinetic_energy": "Mo 53%, O 39%"}, {"frequency_cm-1": 384, "symmetry": "Bg", "relative_intensity": null, "raman_active": true, "kinetic_energy": "Mo 54%, O 38%"}, {"frequency_cm-1": 433, "symmetry": "Bu (⊥ b)", "relative_intensity": 1, "raman_active": false, "kinetic_energy": "O 73%, Mo 25%"}, {"frequency_cm-1": 434, "symmetry": "Bg", "relative_intensity": null, "raman_active": true, "kinetic_energy": "O 74%, Mo 25%"}, {"frequency_cm-1": 686, "symmetry": "Au (∥ b)", "relative_intensity": 0, "raman_active": false, "kinetic_energy": "O 98%", "motion": "bends NO₃ groups"}, {"frequency_cm-1": 686, "symmetry": "Bu (⊥ b)", "relative_intensity": 0, "raman_active": false, "kinetic_energy": "O 97%", "motion": "bends NO₃ groups"}, {"frequency_cm-1": 686, "symmetry": "Ag", "relative_intensity": null, "raman_active": true, "kinetic_energy": "O 97%", "motion": "bends NO₃ groups"}, {"frequency_cm-1": 687, "symmetry": "Bg", "relative_intensity": null, "raman_active": true, "kinetic_energy": "O 98%", "motion": "bends NO₃ groups"}, {"frequency_cm-1": 696, "symmetry": "Ag", "relative_intensity": null, "raman_active": true, "kinetic_energy": "O 97%", "motion": "bends NO₃ groups"}, {"frequency_cm-1": 696, "symmetry": "Au (∥ b)", "relative_intensity": 0, "raman_active": false, "kinetic_energy": "O 97%", "motion": "bends NO₃ groups"}, {"frequency_cm-1": 696, "symmetry": "Bg", "relative_intensity": null, "raman_active": true, "kinetic_energy": "O 97%", "motion": "bends NO₃ groups"}, {"frequency_cm-1": 696, "symmetry": "Bu (⊥ b)", "relative_intensity": 0, "raman_active": false, "kinetic_energy": "O 97%", "motion": "bends NO₃ groups"}, {"frequency_cm-1": 773, "symmetry": "Bu (⊥ b)", "relative_intensity": 9, "raman_active": false, "kinetic_energy": "N 51%, O 49%", "motion": "bends NO₃ groups"}, {"frequency_cm-1": 775, "symmetry": "Ag", "relative_intensity": null, "raman_active": true, "kinetic_energy": "N 64%, O 36%", "motion": "bends NO₃ groups"}, {"frequency_cm-1": 775, "symmetry": "Bg", "relative_intensity": null, "raman_active": true, "kinetic_energy": "N 65%, O 35%", "motion": "bends NO₃ groups"}, {"frequency_cm-1": 776, "symmetry": "Bu (⊥ b)", "relative_intensity": 8, "raman_active": false, "kinetic_energy": "O 62%, N 38%", "motion": "bends NO₃ groups"}, {"frequency_cm-1": 776, "symmetry": "Bg", "relative_intensity": null, "raman_active": true, "kinetic_energy": "O 62%, N 38%", "motion": "bends NO₃ groups"}, {"frequency_cm-1": 778, "symmetry": "Au (∥ b)", "relative_intensity": 4, "raman_active": false, "kinetic_energy": "N 71%, O 28%", "motion": "bends NO₃ groups"}, {"frequency_cm-1": 782, "symmetry": "Ag", "relative_intensity": null, "raman_active": true, "kinetic_energy": "N 71%, O 29%", "motion": "bends NO₃ groups"}, {"frequency_cm-1": 782, "symmetry": "Au (∥ b)", "relative_intensity": 3, "raman_active": false, "kinetic_energy": "N 73%, O 27%", "motion": "bends NO₃ groups"}, {"frequency_cm-1": 784, "symmetry": "Ag", "relative_intensity": null, "raman_active": true, "kinetic_energy": "O 80%, N 20%", "motion": "bends NO₃ groups"}, {"frequency_cm-1": 784, "symmetry": "Bu (⊥ b)", "relative_intensity": 5, "raman_active": false, "kinetic_energy": "O 64%, N 36%", "motion": "bends NO₃ groups"}, {"frequency_cm-1": 786, "symmetry": "Au (∥ b)", "relative_intensity": 0, "raman_active": false, "kinetic_energy": "O 88%", "motion": "bends NO₃ groups"}, {"frequency_cm-1": 787, "symmetry": "Bg", "relative_intensity": null, "raman_active": true, "kinetic_energy": "O 51%, N 49%", "motion": "bends NO₃ groups"}, {"frequency_cm-1": 788, "symmetry": "Bu (⊥ b)", "relative_intensity": 0, "raman_active": false, "kinetic_energy": "O 54%, N 46%", "motion": "bends NO₃ groups"}, {"frequency_cm-1": 791, "symmetry": "Bg", "relative_intensity": null, "raman_active": true, "kinetic_energy": "O 81%, N 18%", "motion": "bends NO₃ groups"}, {"frequency_cm-1": 791, "symmetry": "Au (∥ b)", "relative_intensity": 13, "raman_active": false, "kinetic_energy": "O 88%", "motion": "bends NO₃ groups"}, {"frequency_cm-1": 793, "symmetry": "Ag", "relative_intensity": null, "raman_active": true, "kinetic_energy": "O 86%", "motion": "bends NO₃ groups"}, {"frequency_cm-1": 819, "symmetry": "Au (∥ b)", "relative_intensity": 34, "raman_active": false, "kinetic_energy": "O 88%", "motion": "stretches Mo–O"}, {"frequency_cm-1": 819, "symmetry": "Ag", "relative_intensity": null, "raman_active": true, "kinetic_energy": "O 88%", "motion": "stretches Mo–O"}, {"frequency_cm-1": 877, "symmetry": "Bu (⊥ b)", "relative_intensity": 47, "raman_active": false, "kinetic_energy": "O 89%", "motion": "stretches Mo–O"}, {"frequency_cm-1": 913, "symmetry": "Bg", "relative_intensity": null, "raman_active": true, "kinetic_energy": "O 89%", "motion": "stretches Mo–O"}, {"frequency_cm-1": 1014, "symmetry": "Au (∥ b)", "relative_intensity": 5, "raman_active": false, "kinetic_energy": "O 89%"}, {"frequency_cm-1": 1015, "symmetry": "Bu (⊥ b)", "relative_intensity": 5, "raman_active": false, "kinetic_energy": "O 92%", "motion": "stretches N–O"}, {"frequency_cm-1": 1020, "symmetry": "Ag", "relative_intensity": null, "raman_active": true, "kinetic_energy": "O 93%", "motion": "stretches N–O"}, {"frequency_cm-1": 1021, "symmetry": "Bg", "relative_intensity": null, "raman_active": true, "kinetic_energy": "O 92%", "motion": "stretches N–O"}, {"frequency_cm-1": 1021, "symmetry": "Ag", "relative_intensity": null, "raman_active": true, "kinetic_energy": "O 87%", "motion": "stretches Mo–O"}, {"frequency_cm-1": 1024, "symmetry": "Au (∥ b)", "relative_intensity": 1, "raman_active": false, "kinetic_energy": "O 92%", "motion": "stretches N–O"}, {"frequency_cm-1": 1026, "symmetry": "Bu (⊥ b)", "relative_intensity": 4, "raman_active": false, "kinetic_energy": "O 91%", "motion": "stretches Mo–O"}, {"frequency_cm-1": 1027, "symmetry": "Bg", "relative_intensity": null, "raman_active": true, "kinetic_energy": "O 90%", "motion": "stretches Mo–O"}, {"frequency_cm-1": 1034, "symmetry": "Bg", "relative_intensity": null, "raman_active": true, "kinetic_energy": "O 94%", "motion": "stretches N–O"}, {"frequency_cm-1": 1034, "symmetry": "Ag", "relative_intensity": null, "raman_active": true, "kinetic_energy": "O 92%", "motion": "stretches N–O"}, {"frequency_cm-1": 1035, "symmetry": "Bu (⊥ b)", "relative_intensity": 1, "raman_active": false, "kinetic_energy": "O 94%", "motion": "stretches N–O"}, {"frequency_cm-1": 1037, "symmetry": "Au (∥ b)", "relative_intensity": 0, "raman_active": false, "kinetic_energy": "O 91%", "motion": "stretches N–O"}, {"frequency_cm-1": 1202, "symmetry": "Au (∥ b)", "relative_intensity": 6, "raman_active": false, "kinetic_energy": "N 68%, O 31%", "motion": "stretches N–O antisymmetrically"}, {"frequency_cm-1": 1202, "symmetry": "Bu (⊥ b)", "relative_intensity": 5, "raman_active": false, "kinetic_energy": "N 68%, O 31%", "motion": "stretches N–O antisymmetrically"}, {"frequency_cm-1": 1210, "symmetry": "Ag", "relative_intensity": null, "raman_active": true, "kinetic_energy": "N 68%, O 32%", "motion": "stretches N–O antisymmetrically"}, {"frequency_cm-1": 1212, "symmetry": "Bg", "relative_intensity": null, "raman_active": true, "kinetic_energy": "N 67%, O 32%", "motion": "stretches N–O antisymmetrically"}, {"frequency_cm-1": 1225, "symmetry": "Au (∥ b)", "relative_intensity": 18, "raman_active": false, "kinetic_energy": "N 68%, O 32%", "motion": "stretches N–O antisymmetrically"}, {"frequency_cm-1": 1229, "symmetry": "Ag", "relative_intensity": null, "raman_active": true, "kinetic_energy": "N 68%, O 32%", "motion": "stretches N–O antisymmetrically"}, {"frequency_cm-1": 1234, "symmetry": "Bu (⊥ b)", "relative_intensity": 7, "raman_active": false, "kinetic_energy": "N 68%, O 31%", "motion": "stretches N–O antisymmetrically"}, {"frequency_cm-1": 1244, "symmetry": "Bg", "relative_intensity": null, "raman_active": true, "kinetic_energy": "N 68%, O 31%", "motion": "stretches N–O antisymmetrically"}, {"frequency_cm-1": 1641, "symmetry": "Bu (⊥ b)", "relative_intensity": 100, "raman_active": false, "kinetic_energy": "N 64%, O 36%", "motion": "stretches N–O antisymmetrically"}, {"frequency_cm-1": 1651, "symmetry": "Ag", "relative_intensity": null, "raman_active": true, "kinetic_energy": "N 64%, O 36%", "motion": "stretches N–O antisymmetrically"}, {"frequency_cm-1": 1657, "symmetry": "Au (∥ b)", "relative_intensity": 8, "raman_active": false, "kinetic_energy": "N 64%, O 35%", "motion": "stretches N–O antisymmetrically"}, {"frequency_cm-1": 1658, "symmetry": "Bg", "relative_intensity": null, "raman_active": true, "kinetic_energy": "N 64%, O 36%", "motion": "stretches N–O antisymmetrically"}, {"frequency_cm-1": 1682, "symmetry": "Bu (⊥ b)", "relative_intensity": 9, "raman_active": false, "kinetic_energy": "N 64%, O 36%", "motion": "stretches N–O antisymmetrically"}, {"frequency_cm-1": 1694, "symmetry": "Au (∥ b)", "relative_intensity": 4, "raman_active": false, "kinetic_energy": "N 64%, O 36%", "motion": "stretches N–O antisymmetrically"}, {"frequency_cm-1": 1696, "symmetry": "Bg", "relative_intensity": null, "raman_active": true, "kinetic_energy": "N 64%, O 36%", "motion": "stretches N–O antisymmetrically"}, {"frequency_cm-1": 1700, "symmetry": "Ag", "relative_intensity": null, "raman_active": true, "kinetic_energy": "N 64%, O 36%", "motion": "stretches N–O antisymmetrically"}]}, "structure": {"cell": {"a": 8.293, "b": 5.155, "c": 14.61, "beta": 111.8}, "sites": [["Mo", "4e", 0.0618, 0.141, 0.1714], ["N", "4e", 0.2234, 0.6689, 0.9571], ["N", "4e", 0.3541, 0.1283, 0.7736], ["O", "4e", 0.022, 0.6282, 0.733], ["O", "4e", 0.0757, 0.5519, 0.9286], ["O", "4e", 0.1359, 0.0098, 0.0898], ["O", "4e", 0.2092, 0.6103, 0.4113], ["O", "4e", 0.2403, 0.0321, 0.695], ["O", "4e", 0.3037, 0.149, 0.2947], ["O", "4e", 0.3536, 0.5878, 0.0159], ["O", "4e", 0.4872, 0.0265, 0.821]], "relaxed_in": "r²SCAN+rVV10", "starting_structure": "a calculated one from the Materials Project"}, "ground_state": {"method": "r²SCAN+rVV10", "program": "dft", "energy_above_hull_meV_per_atom": 0, "magnetic_order": "none"}, "notes_on_the_results": {"notes": ["The Born charges, as means over directions and each element's atoms, are 4.78 for Mo, 1.83 for N and −1.06 for O. A line's dipole needn't follow from the mean Born charges, since their principal values run from 3.72 to 5.59 for Mo, from 0.32 to 3.58 for N and from −4.92 to −0.11 for O.", "The lowest vibration at Γ, at 21 cm⁻¹, is too near zero to tell whether the crystal would distort."]}, "run_times": {"this_property": ["r²SCAN+rVV10 finite-difference Γ-point phonons with their ground state (44 atoms, 18 k-points): 16 min on 16 vCPUs (Intel Xeon).", "r²SCAN DFPT permittivity and Born charges with their ground state (44 atoms, 18 k-points, further k-points of its own for the field's response): 38 s on 16 vCPUs (Intel Xeon).", "Together these used 4.4 vCPU-hours."]}}